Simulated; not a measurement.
{"series": "A free film of a compound in the phase tetragonal (P4₂/nmc) with (100) faces, 7 layers of cations thick, at its crystal's own lattice, bare", "what_changes": "the compound", "about": "These values are gathered from the members' own records, and the series may have further members that aren't given here. A pair of members is compared in the methods that have both. The methods disagree on it if two put it in opposite orders, each by more than any stated margin, and it's otherwise too close to tell if one is within that margin. Signs are counted likewise. A percentage is null where the mean size is within the margin. Agreement between methods doesn't show that they're right.", "quantities": [{"quantity": "the mean surface energy of its two faces, in J/m²", "methods_and_checks": ["Single points, in VASP unless another code is named, on r²SCAN+rVV10 structures that the learned potential PET-MAD searched, at 0 K with static nuclei. One-shot HSE06 is HSE06's energy and levels on r²SCAN+rVV10's orbitals, without self-consistency. r²SCAN+rVV10's bare surface energies, as means over Wulff shapes, against 17 measured on oxides, nearly all by calorimetry on powders: 28% off on average (our mark is 25%), and 7 are too large in size; the changes between them are 79% off (mark 50%), and 37 of 49 go the right way. This missed our marks. The measurements disagree too: monoclinic ZrO2 has 3.45 J/m² by its heat of solution (Radha et al., 2009), and 1.93 by that of adsorbing water (Drazin and Castro, 2015). r²SCAN+rVV10's shifts of the outer atoms, against 18 from diffraction on TiO2, Al2O3, MgO and ZnO: 64% off on average (our mark is 40%), and 12 are too large in size; 16 of 18 have the right sign. This missed our marks. A search with twice the effort, from another seed, found a lower form, by over 0.02 J/m², in 0 of 40 bare films that keep their phase. The largest gain was 0.00 J/m², or 0% of their mean surface energy. The records give the forms so found, but a film with no such start may have missed as much."], "members": [{"member": "HfO2", "r²SCAN+rVV10": 1.85, "r²SCAN": 1.583, "PBEsol": 1.463, "LDA": 1.703, "one-shot HSE06": 1.442, "HSE06": 1.437}, {"member": "ZrO2", "r²SCAN+rVV10": 1.739, "r²SCAN": 1.495, "PBEsol": 1.389, "LDA": 1.626, "one-shot HSE06": 1.388, "HSE06": 1.385}], "agreement": {"margin": 0.02, "all methods": {"on_each_member's_sign": {"agree": 2, "disagree": 0}, "on_each_pair's_order": {"agree": 1, "disagree": 0}}, "r²SCAN against r²SCAN+rVV10": {"on_each_member's_sign": {"agree": 2, "disagree": 0}, "on_each_pair's_order": {"agree": 1, "disagree": 0}, "mean_difference": -0.256, "mean_absolute_difference_as_percent_of_the_mean_size": 14.2, "mean_absolute_difference_in_changes_between_members_as_percent_of_their_mean_size": 20.7}, "PBEsol against r²SCAN+rVV10": {"on_each_member's_sign": {"agree": 2, "disagree": 0}, "on_each_pair's_order": {"agree": 1, "disagree": 0}, "mean_difference": -0.369, "mean_absolute_difference_as_percent_of_the_mean_size": 20.5, "mean_absolute_difference_in_changes_between_members_as_percent_of_their_mean_size": 33.3}, "LDA against r²SCAN+rVV10": {"on_each_member's_sign": {"agree": 2, "disagree": 0}, "on_each_pair's_order": {"agree": 1, "disagree": 0}, "mean_difference": -0.13, "mean_absolute_difference_as_percent_of_the_mean_size": 7.2, "mean_absolute_difference_in_changes_between_members_as_percent_of_their_mean_size": 30.6}, "one-shot HSE06 against r²SCAN+rVV10": {"on_each_member's_sign": {"agree": 2, "disagree": 0}, "on_each_pair's_order": {"agree": 1, "disagree": 0}, "mean_difference": -0.38, "mean_absolute_difference_as_percent_of_the_mean_size": 21.1, "mean_absolute_difference_in_changes_between_members_as_percent_of_their_mean_size": 51.4}, "HSE06 against r²SCAN+rVV10": {"on_each_member's_sign": {"agree": 2, "disagree": 0}, "on_each_pair's_order": {"agree": 1, "disagree": 0}, "mean_difference": -0.384, "mean_absolute_difference_as_percent_of_the_mean_size": 21.4, "mean_absolute_difference_in_changes_between_members_as_percent_of_their_mean_size": 53.2}}}, {"quantity": "the film's energy over the compound's usual crystal, in meV per cation", "methods_and_checks": ["Single points, in VASP unless another code is named, on r²SCAN+rVV10 structures that the learned potential PET-MAD searched, at 0 K with static nuclei. One-shot HSE06 is HSE06's energy and levels on r²SCAN+rVV10's orbitals, without self-consistency. r²SCAN+rVV10's bare surface energies, as means over Wulff shapes, against 17 measured on oxides, nearly all by calorimetry on powders: 28% off on average (our mark is 25%), and 7 are too large in size; the changes between them are 79% off (mark 50%), and 37 of 49 go the right way. This missed our marks. The measurements disagree too: monoclinic ZrO2 has 3.45 J/m² by its heat of solution (Radha et al., 2009), and 1.93 by that of adsorbing water (Drazin and Castro, 2015). r²SCAN+rVV10's shifts of the outer atoms, against 18 from diffraction on TiO2, Al2O3, MgO and ZnO: 64% off on average (our mark is 40%), and 12 are too large in size; 16 of 18 have the right sign. This missed our marks. A search with twice the effort, from another seed, found a lower form, by over 0.02 J/m², in 0 of 40 bare films that keep their phase. The largest gain was 0.00 J/m², or 0% of their mean surface energy. The records give the forms so found, but a film with no such start may have missed as much."], "members": [{"member": "HfO2", "r²SCAN+rVV10": 734.3, "r²SCAN": 666.5, "PBEsol": 614.5, "LDA": 673.0, "one-shot HSE06": 628.4, "HSE06": 625.9}, {"member": "ZrO2", "r²SCAN+rVV10": 640.9, "r²SCAN": 578.6, "PBEsol": 541.9, "LDA": 597.1, "one-shot HSE06": 559.5, "HSE06": 557.5}], "agreement": {"margin": 3.0, "all methods": {"on_each_member's_sign": {"agree": 2, "disagree": 0}, "on_each_pair's_order": {"agree": 1, "disagree": 0}}, "r²SCAN against r²SCAN+rVV10": {"on_each_member's_sign": {"agree": 2, "disagree": 0}, "on_each_pair's_order": {"agree": 1, "disagree": 0}, "mean_difference": -65.0, "mean_absolute_difference_as_percent_of_the_mean_size": 9.5, "mean_absolute_difference_in_changes_between_members_as_percent_of_their_mean_size": 5.9}, "PBEsol against r²SCAN+rVV10": {"on_each_member's_sign": {"agree": 2, "disagree": 0}, "on_each_pair's_order": {"agree": 1, "disagree": 0}, "mean_difference": -109.0, "mean_absolute_difference_as_percent_of_the_mean_size": 15.9, "mean_absolute_difference_in_changes_between_members_as_percent_of_their_mean_size": 22.3}, "LDA against r²SCAN+rVV10": {"on_each_member's_sign": {"agree": 2, "disagree": 0}, "on_each_pair's_order": {"agree": 1, "disagree": 0}, "mean_difference": -52.5, "mean_absolute_difference_as_percent_of_the_mean_size": 7.6, "mean_absolute_difference_in_changes_between_members_as_percent_of_their_mean_size": 18.7}, "one-shot HSE06 against r²SCAN+rVV10": {"on_each_member's_sign": {"agree": 2, "disagree": 0}, "on_each_pair's_order": {"agree": 1, "disagree": 0}, "mean_difference": -93.6, "mean_absolute_difference_as_percent_of_the_mean_size": 13.6, "mean_absolute_difference_in_changes_between_members_as_percent_of_their_mean_size": 26.2}, "HSE06 against r²SCAN+rVV10": {"on_each_member's_sign": {"agree": 2, "disagree": 0}, "on_each_pair's_order": {"agree": 1, "disagree": 0}, "mean_difference": -95.9, "mean_absolute_difference_as_percent_of_the_mean_size": 13.9, "mean_absolute_difference_in_changes_between_members_as_percent_of_their_mean_size": 26.8}}}, {"quantity": "the film's gap, in eV", "methods_and_checks": ["Single points, in VASP unless another code is named, on r²SCAN+rVV10 structures that the learned potential PET-MAD searched, at 0 K with static nuclei. One-shot HSE06 is HSE06's energy and levels on r²SCAN+rVV10's orbitals, without self-consistency. The crystals' ionisation energies in HSE06, one-shot or self-consistent, against 9 from photoemission on oxides and GaN: 7% off on average (our mark is 10%), and 3 are too large in size; the changes between them are 71% off (mark 50%), and 24 of 27 go the right way. This missed our marks. A search with twice the effort, from another seed, found a lower form, by over 0.02 J/m², in 0 of 40 bare films that keep their phase. The largest gain was 0.00 J/m², or 0% of their mean surface energy. The records give the forms so found, but a film with no such start may have missed as much. One-shot gaps are wider than self-consistent ones by 10% in TiO2, 32% in CeO2, and within 5% of them in our other compounds that had both."], "members": [{"member": "HfO2", "r²SCAN+rVV10": 4.06, "one-shot HSE06": 5.14, "HSE06": 4.99}, {"member": "ZrO2", "r²SCAN+rVV10": 3.82, "one-shot HSE06": 4.99, "HSE06": 4.87}], "agreement": {"margin": 0.05, "all methods": {"on_each_member's_sign": {"agree": 2, "disagree": 0}, "on_each_pair's_order": {"agree": 1, "disagree": 0}}, "one-shot HSE06 against r²SCAN+rVV10": {"on_each_member's_sign": {"agree": 2, "disagree": 0}, "on_each_pair's_order": {"agree": 1, "disagree": 0}, "mean_difference": 1.13, "mean_absolute_difference_as_percent_of_the_mean_size": 28.6, "mean_absolute_difference_in_changes_between_members_as_percent_of_their_mean_size": 37.5}, "HSE06 against r²SCAN+rVV10": {"on_each_member's_sign": {"agree": 2, "disagree": 0}, "on_each_pair's_order": {"agree": 1, "disagree": 0}, "mean_difference": 0.99, "mean_absolute_difference_as_percent_of_the_mean_size": 25.1, "mean_absolute_difference_in_changes_between_members_as_percent_of_their_mean_size": 50.0}}}, {"quantity": "the crystal's ionisation energy through the film's faces, as their mean, in eV", "methods_and_checks": ["Single points, in VASP unless another code is named, on r²SCAN+rVV10 structures that the learned potential PET-MAD searched, at 0 K with static nuclei. One-shot HSE06 is HSE06's energy and levels on r²SCAN+rVV10's orbitals, without self-consistency. The crystals' ionisation energies in HSE06, one-shot or self-consistent, against 9 from photoemission on oxides and GaN: 7% off on average (our mark is 10%), and 3 are too large in size; the changes between them are 71% off (mark 50%), and 24 of 27 go the right way. This missed our marks. A search with twice the effort, from another seed, found a lower form, by over 0.02 J/m², in 0 of 40 bare films that keep their phase. The largest gain was 0.00 J/m², or 0% of their mean surface energy. The records give the forms so found, but a film with no such start may have missed as much. One-shot gaps are wider than self-consistent ones by 10% in TiO2, 32% in CeO2, and within 5% of them in our other compounds that had both."], "members": [{"member": "HfO2", "r²SCAN+rVV10": 6.19, "one-shot HSE06": 6.89, "HSE06": 6.84}, {"member": "ZrO2", "r²SCAN+rVV10": 6.13, "one-shot HSE06": 6.85, "HSE06": 6.78}], "agreement": {"margin": 0.05, "all methods": {"on_each_member's_sign": {"agree": 2, "disagree": 0}, "on_each_pair's_order": {"agree": 0, "disagree": 0, "too_close_to_tell": 1}}, "one-shot HSE06 against r²SCAN+rVV10": {"on_each_member's_sign": {"agree": 2, "disagree": 0}, "on_each_pair's_order": {"agree": 0, "disagree": 0, "too_close_to_tell": 1}, "mean_difference": 0.71, "mean_absolute_difference_as_percent_of_the_mean_size": 11.5, "mean_absolute_difference_in_changes_between_members_as_percent_of_their_mean_size": 33.3}, "HSE06 against r²SCAN+rVV10": {"on_each_member's_sign": {"agree": 2, "disagree": 0}, "on_each_pair's_order": {"agree": 1, "disagree": 0}, "mean_difference": 0.65, "mean_absolute_difference_as_percent_of_the_mean_size": 10.6, "mean_absolute_difference_in_changes_between_members_as_percent_of_their_mean_size": 0.0}}}, {"quantity": "the mean surface stress, in N/m", "methods_and_checks": ["Single points, in VASP unless another code is named, on r²SCAN+rVV10 structures that the learned potential PET-MAD searched, at 0 K with static nuclei. One-shot HSE06 is HSE06's energy and levels on r²SCAN+rVV10's orbitals, without self-consistency. It hasn't been checked against measurements. A search with twice the effort, from another seed, found a lower form, by over 0.02 J/m², in 0 of 40 bare films that keep their phase. The largest gain was 0.00 J/m², or 0% of their mean surface energy. The records give the forms so found, but a film with no such start may have missed as much."], "members": [{"member": "HfO2", "r²SCAN+rVV10": 2.75}, {"member": "ZrO2", "r²SCAN+rVV10": 2.49}]}]}